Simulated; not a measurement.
{"formula": "Sr2MnNbO6", "space_group": "I4/m", "property": "surface energy and work function", "of": {"face": "(1 0 1)", "termination": "half a plane of Mn, with O at 1.02 Å beneath it as cut"}, "method": {"name": "r²SCAN on a slab", "program": "dft"}, "notes": ["The cut leaves half of one plane on each side, and a face that ends in a whole plane can have very different values.", "The cut breaks 22.0 Sr–O (2.61 to 2.98 Å) and 11.0 Mn–O (1.88 to 2.07 Å) bonds per nm², for the two new faces together.", "The slab is bare and stoichiometric. A learned potential (PET-OMat) chose its cut and starting positions, from which r²SCAN relaxed it, with its middle held.", "The remaining notes are on the crystal's structure and ground state.", "Without a U, r²SCAN can turn an insulating oxide or halide with moments into a metal.", "r²SCAN can give a metal moments that are too large, or that the real one lacks, and can choose the wrong order."], "caution": "Some of these results are doubtful; see the notes after them.", "structure": {"cell": {"a": 5.668, "c": 7.758}, "sites": [["Sr", "4d", 0, 0.5, 0.25], ["Mn", "2a", 0, 0, 0], ["Nb", "2b", 0, 0, 0.5], ["O", "4e", 0, 0, 0.2427], ["O", "8h", 0.2235, 0.2884, 0]], "relaxed_in": "r²SCAN", "starting_structure": "a calculated one from the Materials Project", "slab": {"atoms": 60, "thickness_A": 13.7, "surface_cell": {"a": 5.58, "b": 9.77, "gamma": 91.1}}}, "values": {"surface_energy_J_per_m2": null, "work_function_eV": null}, "ground_state": {"method": "r²SCAN", "program": "dft", "energy_above_hull_meV_per_atom": 7, "magnetic_order": "antiferromagnetic"}, "notes_on_the_results": {"notes": ["The slab, or the cell that it's set against, may not have kept the crystal's state of spins and orbitals. So its figures are unreliable, and none is given as a value.", "In r²SCAN+U (U = 1.7 eV on Mn) the crystal has a gap of 0.33 eV. Here it's relaxed and cut without the U, which our slabs keep only for closed shells, or for magnets with a clear gap. The slab's d or f electrons may still have settled in other orbitals than the crystal's, which isn't checked directly.", "The remaining notes are on the crystal's structure and ground state.", "The crystal lies 7 meV per atom above another structure of this formula, one from the Materials Project in space group C2/m."], "on_the_method": {"known_error": "None applies, since it gives no value."}}, "run_times": {"this_property": ["The learned potential PET-OMat, first guess at the structure, which DFT may not use (20 atoms): 9 s on 4 vCPUs (AMD EPYC).", "The learned potential PET-OMat, screening and relaxations of candidate slabs, 4 runs: from 2.5 min (at most 96 atoms, 1 face) to 7.2 min (at most 166 atoms, 6 faces) on 16 vCPUs, summing to 17 min.", "r²SCAN relaxation in a fixed cell, 4 runs (spin-polarised, cell with vacuum): from 2.5 min (40 atoms, 49 k-points, 9 steps) to 8.6 min (60 atoms, 28 k-points, 15 steps) on 16 vCPUs (AMD EPYC), summing to 20 min.", "r²SCAN single point, 7 runs (spin-polarised): from 46 s (20 atoms, 900 k-points) to 5.2 min (60 atoms, 60 k-points, cell with vacuum) on 16 vCPUs (AMD EPYC), summing to 19 min.", "r²SCAN single point with band energies, 2 runs (spin-polarised, cell with vacuum): 3.6 min (80 atoms, 35 k-points, bands at 14 k-points) and 6.0 min (60 atoms, 60 k-points, bands at 22 k-points) on 16 vCPUs (AMD EPYC).", "Together these used 17 vCPU-hours.", "These runs were for 4 cuts of its faces together."]}}